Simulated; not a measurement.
{"formula": "V1.25Fe0.75O3", "space_group": "R-3c", "property": "random alloy", "of": {"alloy": "(V1-xFex)2O3", "x": 0.375}, "method": {"name": "r²SCAN+U (U = 1 eV on V and 2.5 eV on Fe) on a special quasirandom cell of 60 atoms, at 0 K and without the entropy of mixing; the gap is HSE06's without spin–orbit coupling, from that cell's highest filled level to its lowest empty one", "program": "The DFT code, and icet 4.0 for the arrangement", "known_error": "In our tests on 44 magnetic insulators of 3d metals, HSE06 missed the measured gap, mostly an edge of absorption, by 0.7 eV on average, and was usually too wide."}, "notes": ["The gap is that of one small arrangement, whose outermost levels may lie on a few atoms, so it can differ in a larger cell.", "r²SCAN+U can choose the wrong magnetic order for an end member, or give one to a crystal that really has none.", "The distances are means over each shared site's 6 nearest atoms.", "The formation energy is relative to V's fitted energy, Fe's fitted energy and O₂'s fitted energy.", "Our list of phases has no other structure of this formula, so none was compared."], "values": {"band_gap_eV": 1.95, "mixing_energy_meV_per_atom": 6.6, "interaction_parameter_eV_per_shared_site": 0.071, "formation_energy_eV_per_atom": -2.205, "net_spin_moment_μB_per_atom": null, "mean_sizes_of_spin_moments_in_atomic_spheres_μB": {"V": 1.43, "Fe": 3.86, "O": 0.09}, "density_g_per_cm3": 5.02, "volume_Å3_per_atom": 10.15, "volume_above_vegards_law_percent": 0.1, "mean_nearest_neighbour_distances_Å": {"V–O": 2.02, "Fe–O": 2.05}}, "structure": {"cell": {"a": 5.05, "c": 13.788}, "sites": [[{"V": 0.625, "Fe": 0.375}, "12c", 0, 0, 0.1472], ["O", "18e", 0.3041, 0, 0.25]], "relaxed_in": "r²SCAN+U", "starting_structure": "one between the relaxed V2O3 and Fe2O3, both begun in the structure of V2O3, which is a measured one from the Crystallography Open Database"}, "ground_state": {"method": "r²SCAN+U", "program": "dft", "energy_above_hull_meV_per_atom": 16}, "notes_on_the_results": {"notes": ["Among measured and predicted phases the hull is of FeVO3 (R-3), V3O5 (P-1) and FeV2O4 (Fddd), and lies 9 meV per atom below the end members in this structure, from which the mixing energy is taken.", "The cell's spins were started in the antiferromagnetic order that was found for Fe2O3, with its ions' orbitals filled as in the end members. No other start was tried, so a lower state may exist, and a real alloy's spins may be disordered. The mixing energy is taken from each end member's own lowest state, which for V2O3 is antiferromagnetic.", "The cell's net moment of 0.05 μB per atom doesn't count as a value, since it depends on how this one arrangement shares the atoms between the two directions of spin.", "The structure is the supercell's average, in V2O3's symmetry, and the atoms lie up to 0.07 Å from its sites. A learned potential took the relaxation's first steps, and DFT finished it."]}, "run_times": {"this_property": ["r²SCAN+U single point, 29 runs: from 5 s (10 atoms, 320 k-points, light settings) to 29 s (20 atoms, 48 k-points, spin-polarised, light settings) on 4 vCPUs, summing to 8.1 min.", "r²SCAN+U single point, 41 runs (spin-polarised): from 6 s (20 atoms, 200 k-points, light settings) to 7.2 min (60 atoms, 75 k-points) on 16 vCPUs, summing to 16 min.", "r²SCAN+U search for the lowest filling of the orbitals, 4 runs (spin-polarised, light settings): from 11 s to 5.6 min (both of those: 20 atoms, 18 k-points) on 4 vCPUs, summing to 7.2 min.", "r²SCAN+U relaxation (10 atoms, 432 k-points, spin-polarised, 5 steps): 16 s on 4 vCPUs (Intel Xeon 6975P-C).", "r²SCAN+U relaxation, 11 runs (spin-polarised): from 11 s (20 atoms, 90 k-points, 2 steps) to 7.5 min (60 atoms, 36 k-points, 7 steps) on 16 vCPUs (AMD EPYC), summing to 11 min.", "r²SCAN+U single point with band energies, 10 runs (spin-polarised): from 7 s (20 atoms, 200 k-points, bands at 8 k-points) to 11 min (60 atoms, 75 k-points, bands at 143 k-points) on 16 vCPUs (AMD EPYC), summing to 20 min.", "The learned potential PET-OMat, first guess at the structure, which DFT may not use (20 atoms): 15 s on 4 vCPUs (AMD EPYC).", "The learned potential PET-OMat, relaxations of the shaken end members, with the choice of their supercell (60 atoms): 30 s on 4 vCPUs (Intel Xeon).", "icet and the learned potential PET-OMat, search for a special quasirandom structure, and its relaxation to start DFT from (60 atoms): 33 s on 4 vCPUs (Intel Xeon).", "HSE06 single point (60 atoms, 12 k-points, spin-polarised): 3.5 min on 32 vCPUs (AMD EPYC).", "Together these used 16 vCPU-hours.", "Its runs, timed or not, include those on its pure end members."]}}